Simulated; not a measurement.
{"material": "Ni(001) on LaPO₄(001) (monazite structure)", "family": "metal films on oxides and halides", "design": {"metal": "Ni(001)", "substrate": "LaPO4(001)"}, "interface": "Ni(001) on LaPO₄(001) (monazite structure)", "metal_structure": "fcc", "model": "A clean film on a clean face, at 0 K. It is strained to a common cell with at least six of its atoms to a layer, and never to a smaller one or a multiple of that, even where the two lattices match, so it usually meets the face at many different sites. The work of adhesion is the work to part them, or twice the metal's surface energy if that is less. The contact angle follows from it by the Young–Dupré equation.", "method": "r²SCAN+rVV10 with PAW at 450 eV, in the DFT code. The learned potential PET-MAD searched for the face's reconstruction and the film's placing, and DFT relaxed the lowest that it found, with the ceramic's lower half held and the film's outer layers rigid. There is no dipole correction. Each material's crystal and surface energy, and an insulator's band edges, were calculated once beforehand, and aren't among this design's timed runs.", "check_against_measurements": {"summary": "The work of adhesion was compared with published wetting, mostly read at second hand (Harding 1970, Ogino 1973, Li 1992, Gladkikh 2015, and others). Nearly all is of liquid drops, whose works were divided by 0.78, the median ratio of the liquids' measured tensions to the calculated surface energies. On 46 pairs, changes were 0.73 J/m² off, against 0.84 for predicting none, but changes of substrate alone were no better than predicting none, and Fe, Co and Ni on silica came out about 1 J/m² too low. So the least change is supported only for a change of metal. A single contact angle, fitted to all pairs, does better, at 0.60. Pairs that reacted in the laboratory were left out, though some are allowed here, such as Ti on MgO. The angle was not scored, and the height and the barrier are unchecked. Three pairs that were found later, on Y₂O₃ and BaTiO₃, were missed by 0.4 to 0.6 J/m², and leave those figures nearly as they are. Only 16 of the listed crystals were compared, so the rest are unchecked, as are films of Sb, Bi and compounds.", "properties": {"work of adhesion": {"bar": "missed, with an error in a change of 0.73 J/m² where at most 0.45 was allowed, and 73% of signs right where 80% were needed", "least_change_taken_as_resolved": "0.8 J/m²"}}, "failed": {"a work of adhesion's change between two substrates": "an error in a change of 0.68 J/m², against a bar of 0.45 and 0.60 for predicting no change"}}, "warnings": ["The pair was screened for reactions by a potential with no spin, which can miss this metal's."], "work_of_adhesion_J_per_m2": 1.1, "work_to_part_J_per_m2": 1.1, "work_to_part_before_sides_relax_J_per_m2": 1.46, "work_to_part_by_PET_MAD_J_per_m2": 0.74, "given_back_as_sides_relax_J_per_m2": {"film": 0.11, "ceramic": 0.25}, "contact_angle_degrees": 129, "metal_surface_energy_J_per_m2": 2.91, "ceramic_surface_energy_mean_of_both_faces_J_per_m2": 0.88, "first_layer_above_highest_ceramic_atom_angstrom": 1.85, "first_layer_to_nearest_ceramic_atom": {"Ni–O": {"least_angstrom": 1.9, "mean_angstrom": 2.71, "film_atoms": 8, "film_atoms_near_the_least": 3, "near_means_within_angstrom": 0.35}, "Ni–P": {"least_angstrom": 3.06, "mean_angstrom": 3.59, "film_atoms": 8, "film_atoms_near_the_least": 3, "near_means_within_angstrom": 0.35}, "Ni–La": {"least_angstrom": 3.08, "mean_angstrom": 3.53, "film_atoms": 8, "film_atoms_near_the_least": 2, "near_means_within_angstrom": 0.35}}, "in_the_top_angstrom_of_a_cell_of_the_bare_face": "3 O and 1 P", "area_angstrom2": 45.9, "film_principal_strains": [0.0194, -0.0635], "angle_as_laid_between_film_shortest_in_plane_bond_and_face_shortest_repeat_degrees": 47.4, "k_mesh": [4, 4, 1], "electron_barrier_with_HSE06_edges_eV": 3.25, "ceramic_HSE06_gap_on_its_mesh_eV": 7.56, "barrier_range_over_the_middle_atoms_eV": 0.25, "barrier_definition": "The bulk's HSE06 conduction edge, lined up on the electrostatic potential at the slab's middle atoms, less the slab's r²SCAN+rVV10 Fermi level. The range is the span of those atoms' line-ups. That span is between single sites of a thin, relaxed slab, and isn't the mean's error. In 173 test designs the innermost atoms alone moved the mean by at most about 0.25 eV.", "bulk_HSE06_and_r2SCAN_edges_seconds_on_16_CPUs": 391, "crystals": ["LaPO₄ is indexed in P21/c, with a = 6.492 Å, b = 7.067 Å, c = 8.277 Å, β = 126.6°, as DFT relaxed it. It started from the Crystallography Open Database's entry 9001647, which PET-MAD relaxed first."], "structure_relaxed_by_PET_MAD": {"cell_angstrom": [[6.492, 0.0, 0.0], [0.0, 7.067, 0.0], [0.0, 0.0, 30.726]], "elements": ["O", "O", "O", "P", "La", "O", "O", "La", "P", "O", "O", "O", "O", "O", "O", "P", "La", "O", "O", "La", "P", "O", "O", "O", "O", "O", "O", "P", "La", "O", "O", "La", "P", "O", "O", "O", "O", "O", "O", "P", "La", "O", "O", "La", "P", "O", "O", "O", "Ni", "Ni", "Ni", "Ni", "Ni", "Ni", "Ni", "Ni", "Ni", "Ni", "Ni", "Ni", "Ni", "Ni", "Ni", "Ni", "Ni", "Ni", "Ni", "Ni", "Ni", "Ni", "Ni", "Ni", "Ni", "Ni", "Ni", "Ni", "Ni", "Ni", "Ni", "Ni"], "positions_angstrom": [[3.746, 4.569, 5.5], [1.658, 5.979, 6.173], [3.62, 1.461, 6.116], [2.609, 4.799, 6.497], [5.77, 4.774, 6.806], [5.627, 0.094, 6.893], [1.604, 3.61, 6.661], [1.486, 1.177, 7.192], [4.615, 1.218, 7.222], [3.401, 5.051, 7.824], [5.539, 2.432, 7.559], [3.793, 0.913, 8.509], [1.144, 6.437, 8.881], [5.785, 4.799, 9.354], [1.174, 2.118, 9.42], [0.167, 5.946, 9.961], [3.365, 5.952, 10.063], [3.105, 3.492, 10.309], [5.66, 7.02, 10.408], [5.351, 2.402, 10.437], [2.076, 2.398, 10.63], [1.07, 5.467, 11.097], [2.903, 1.175, 11.101], [1.098, 2.762, 11.758], [5.134, 4.306, 12.109], [3.289, 5.873, 12.751], [5.142, 1.548, 12.77], [4.159, 4.682, 13.242], [0.876, 4.663, 13.407], [0.55, 0.059, 13.564], [3.15, 3.575, 13.595], [2.838, 1.103, 13.738], [6.037, 1.161, 13.949], [5.067, 5.038, 14.424], [0.397, 2.345, 14.483], [5.05, 0.728, 15.049], [2.512, 6.151, 15.434], [0.702, 4.72, 16.388], [2.693, 1.952, 15.989], [1.598, 5.956, 16.66], [4.812, 5.942, 16.747], [4.615, 3.458, 16.792], [0.592, 7.097, 16.872], [0.354, 2.398, 17.155], [3.585, 2.38, 17.15], [2.564, 5.828, 17.848], [4.395, 1.192, 17.747], [2.54, 2.931, 18.136], [7.428, 7.901, 20.003], [5.853, 6.138, 19.964], [7.4, 11.476, 20.011], [5.921, 9.704, 20.017], [10.823, 7.952, 19.777], [9.095, 6.125, 19.792], [10.814, 11.442, 19.984], [9.049, 9.709, 19.978], [9.142, 7.916, 21.641], [7.514, 6.174, 21.698], [9.107, 11.47, 21.688], [7.498, 9.672, 21.749], [5.815, 7.912, 21.705], [4.197, 6.167, 21.653], [5.851, 11.47, 21.751], [4.218, 9.688, 21.702], [7.479, 7.924, 23.492], [5.856, 6.158, 23.492], [7.479, 11.458, 23.492], [5.856, 9.691, 23.492], [10.726, 7.924, 23.492], [9.102, 6.158, 23.492], [10.726, 11.458, 23.492], [9.102, 9.691, 23.492], [9.103, 7.924, 25.226], [7.48, 6.158, 25.226], [9.103, 11.458, 25.226], [7.48, 9.691, 25.226], [5.856, 7.924, 25.226], [4.233, 6.158, 25.226], [5.856, 11.458, 25.226], [4.233, 9.691, 25.226]]}, "structure_relaxed_by_DFT": {"cell_angstrom": [[6.492, 0.0, 0.0], [0.0, 7.067, 0.0], [0.0, 0.0, 30.726]], "elements": ["O", "O", "O", "P", "La", "O", "O", "La", "P", "O", "O", "O", "O", "O", "O", "P", "La", "O", "O", "La", "P", "O", "O", "O", "O", "O", "O", "P", "La", "O", "O", "La", "P", "O", "O", "O", "O", "O", "O", "P", "La", "O", "O", "La", "P", "O", "O", "O", "Ni", "Ni", "Ni", "Ni", "Ni", "Ni", "Ni", "Ni", "Ni", "Ni", "Ni", "Ni", "Ni", "Ni", "Ni", "Ni", "Ni", "Ni", "Ni", "Ni", "Ni", "Ni", "Ni", "Ni", "Ni", "Ni", "Ni", "Ni", "Ni", "Ni", "Ni", "Ni"], "positions_angstrom": [[3.746, 4.569, 5.5], [1.658, 5.979, 6.173], [3.62, 1.461, 6.116], [2.609, 4.799, 6.497], [5.77, 4.774, 6.806], [5.627, 0.094, 6.893], [1.604, 3.61, 6.661], [1.486, 1.177, 7.192], [4.615, 1.218, 7.222], [3.401, 5.051, 7.824], [5.539, 2.432, 7.559], [3.793, 0.913, 8.509], [1.144, 6.437, 8.881], [5.785, 4.799, 9.354], [1.174, 2.118, 9.42], [0.167, 5.946, 9.961], [3.365, 5.952, 10.063], [3.105, 3.492, 10.309], [5.66, 7.02, 10.408], [5.351, 2.402, 10.437], [2.076, 2.398, 10.63], [1.07, 5.467, 11.097], [2.903, 1.175, 11.101], [1.098, 2.762, 11.758], [5.139, 4.309, 12.082], [3.298, 5.881, 12.721], [5.135, 1.556, 12.734], [4.167, 4.691, 13.215], [0.878, 4.672, 13.398], [0.549, 0.071, 13.53], [3.161, 3.586, 13.576], [2.838, 1.113, 13.72], [6.035, 1.172, 13.912], [5.079, 5.058, 14.391], [0.393, 2.358, 14.443], [5.048, 0.739, 15.015], [2.517, 6.159, 15.376], [0.715, 4.724, 16.332], [2.672, 1.953, 15.959], [1.612, 5.96, 16.61], [4.815, 5.951, 16.681], [4.62, 3.46, 16.7], [0.6, 7.097, 16.827], [0.361, 2.4, 17.121], [3.584, 2.4, 17.099], [2.582, 5.821, 17.788], [4.395, 1.213, 17.696], [2.566, 2.977, 18.096], [7.435, 7.899, 20.027], [5.846, 6.148, 19.99], [7.402, 11.473, 20.017], [5.915, 9.69, 20.042], [10.813, 7.942, 19.742], [9.089, 6.139, 19.767], [10.805, 11.438, 19.993], [9.035, 9.678, 19.964], [9.137, 7.911, 21.654], [7.511, 6.163, 21.698], [9.101, 11.462, 21.676], [7.498, 9.671, 21.759], [5.811, 7.911, 21.706], [4.192, 6.16, 21.666], [5.852, 11.463, 21.748], [4.214, 9.684, 21.699], [7.477, 7.918, 23.513], [5.854, 6.151, 23.513], [7.477, 11.452, 23.513], [5.854, 9.685, 23.513], [10.723, 7.918, 23.513], [9.1, 6.151, 23.513], [10.723, 11.452, 23.513], [9.1, 9.685, 23.513], [9.1, 7.918, 25.247], [7.477, 6.151, 25.247], [9.1, 11.452, 25.247], [7.477, 9.685, 25.247], [5.854, 7.918, 25.247], [4.231, 6.151, 25.247], [5.854, 11.452, 25.247], [4.231, 9.685, 25.247]]}, "run_times": ["search of a film's placings with PET-MAD (80 atoms): 65 s on 16 vCPUs (AMD EPYC).", "r²SCAN+rVV10 relaxation of a slab, 5 runs (32 to 80 atoms): 46 to 525 s each on 16 vCPUs (AMD EPYC, Intel Xeon).", "r²SCAN+rVV10 levels of a slab (80 atoms): 161 s on 16 vCPUs (AMD EPYC)."]}